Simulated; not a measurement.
{"formula": "RbC10", "space_group": "Im-3", "property": "effective masses", "method": {"name": "r²SCAN without spin–orbit coupling or phonons, as the bare bands' conductivity masses, averaged over each edge's carriers at 300 K", "program": "The DFT code and BoltzTraP2 26.3.1", "known_error": "In our tests against HSE06 with spin–orbit coupling, r²SCAN's mean masses were 8% off for the electrons of 12 semiconductors and 13% off for the holes of nine, which were mostly too light."}, "notes": ["The distance to the next band is the least at one k-point, among the states within 0.1 eV of the edge."], "values": {"electron_mass_mₑ": 2.0, "electron_density_of_states_mass_mₑ": 7.6, "effective_density_of_conduction_states_at_300_K_per_cm3": 5.3e+20, "conduction_bottom_at": "N", "distance_to_the_next_conduction_band_eV": 0.0, "hole_mass_mₑ": 2.2, "hole_density_of_states_mass_mₑ": 5.2, "effective_density_of_valence_states_at_300_K_per_cm3": 2.9e+20, "valence_top_at": "Γ", "distance_to_the_next_valence_band_eV": 0.0}, "structure": {"cell": {"a": 11.581}, "sites": [["Rb", "12e", 0.2199, 0, 0.5], ["C", "24g", 0, 0.0615, 0.301], ["C", "48h", 0.0621, 0.2237, 0.1995], ["C", "48h", 0.1007, 0.1235, 0.262]], "relaxed_in": "r²SCAN", "starting_structure": "a measured one from the Crystallography Open Database"}, "ground_state": {"method": "r²SCAN", "program": "dft", "energy_above_hull_meV_per_atom": 248, "magnetic_order": "none"}, "notes_on_the_results": {"notes": ["Three bands meet at the valence top, to within 5 meV.", "The remaining notes are on the crystal's structure and ground state.", "At its size, the gap in r²SCAN is typically 20 to 40% too narrow, by our tests, and can be under half the real one."]}, "run_times": {"this_property": ["r²SCAN single point with band energies, 6 runs (66 atoms, 3×3×3 k-mesh): from 12 s (bands at 8 k-points) to 94 s (bands at 166 k-points) on 16 vCPUs, summing to 5.6 min.", "BoltzTraP2, band interpolation and Boltzmann transport (66 atoms, 6 bands, 405 irreducible k-points): 6 s on 4 vCPUs (Intel Xeon).", "Together these used 90 vCPU-minutes."]}}